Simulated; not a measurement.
{"formula": "YCoGe2", "space_group": "Cmcm", "property": "electric field gradients and quadrupole couplings", "method": {"name": "r²SCAN", "program": "dft", "known_error": "In our tests on 74 crystals, 83 quadrupole couplings of various elements lay typically 10% from the measured ones, and within 25% four times in five, though small ones can be far off."}, "notes": ["The gradients are for atoms at rest. Vzz is the tensor's principal value of largest size. A coupling is the size of eQVzz/h, for the isotope's tabulated quadrupole moment Q (Stone, IAEA, INDC(NDS)-0833, 2021). A site's number counts its element's sites in the structure's order.", "The remaining notes are on the crystal's structure and ground state.", "r²SCAN puts the magnetic metals Cr, Fe and Co too low in energy beside many of their compounds, so one that has been made can seem unstable, most of all where that element is among its competing phases."], "caution": "Some of these results are doubtful; see the notes after them.", "values": {"sites": {"Y": {"Vzz_1e21_V_per_m2": 2.78, "asymmetry": 0.32}, "Co": {"Vzz_1e21_V_per_m2": 0.46, "asymmetry": 0.13, "Vzz_axis": "along a", "isotope": "59Co", "quadrupole_coupling_size_MHz": 4.71, "highest_NQR_line_MHz": 1.01}, "Ge1": {"Vzz_1e21_V_per_m2": 8.37, "asymmetry": 0.4, "isotope": "73Ge", "quadrupole_coupling_size_MHz": 39.6, "highest_NQR_line_MHz": 6.52}, "Ge2": {"Vzz_1e21_V_per_m2": -5.29, "asymmetry": 0.3, "isotope": "73Ge", "quadrupole_coupling_size_MHz": 25.0, "highest_NQR_line_MHz": 4.14}}}, "structure": {"cell": {"a": 4.137, "b": 16.464, "c": 4.114}, "sites": [["Y", "4c", 0, 0.1101, 0.25], ["Co", "4c", 0, 0.3188, 0.25], ["Ge", "4c", 0, 0.4548, 0.25], ["Ge", "4c", 0, 0.7497, 0.25]], "relaxed_in": "r²SCAN", "starting_structure": "a calculated one from the Materials Project"}, "ground_state": {"method": "r²SCAN", "program": "dft", "energy_above_hull_meV_per_atom": 7, "magnetic_order": "none"}, "notes_on_the_results": {"notes": ["By Löwdin's projections, Co's d orbitals hold 8.06 electrons, and dxy + dx²−y² − (dxz + dyz)/2 − dz² is +0.01, with z along the axis of Vzz. These counts move charge from anions to cations, so they compare only between sites with like neighbours, and to about 0.03 electron. A positive imbalance makes Vzz more positive, but uneven p orbitals, which aren't counted, often outweigh it.", "At Y, Ge1 and Ge2, a coarser mesh of k-points may change the gradient by up to a quarter, or by 0.04 × 10²¹ V/m² where it is small."]}, "run_times": {"this_property": ["r²SCAN single point with electric field gradients, 2 runs (8 atoms): 12 s (1,350 k-points) and 29 s (2,750 k-points) on 16 vCPUs.", "r²SCAN single point (8 atoms, 576 k-points): 13 s on 4 vCPUs (AMD EPYC).", "Together these used 12 vCPU-minutes."]}}